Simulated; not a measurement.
{"formula": "YBiTe", "space_group": "P4/nmm", "property": "orbital make-up of the electronic states", "method": {"name": "r²SCAN+rVV10, with Löwdin's projections of the states", "program": "our DFT code", "known_error": "In our tests on 61 crystals, our DFT code and VASP agreed within 0.05 eV on a centre and 1 point on a share nine times in ten, but another choice of orbitals often changes a share by 10 to 60% of itself, and typically moves a centre by 0.1 eV, or by 0.3 for an early metal's d and 0.7 for a metal's p."}, "notes": ["Our DFT code projects the states on free atoms' orbitals, made orthogonal by Löwdin's method, and our own script averages over energy, so counts and shares are approximate.", "A shell's centre is the mean energy of the middle 80% of its filled states, over all its element's atoms, and its marks are the means around their 10% and 90% points. Its count includes its share of the bonds, so a formally empty shell has one too.", "Energies are from the Fermi level, and states are counted down to −17 eV. A shell may have gaps between its marks, so its centre is a mean and needn't be a level. Weight in a distant band can pull a mark far out, and the centre too.", "Densities of states are of both spins, and are converged to about 5%, except beside narrow peaks and in dips. Those at the Fermi level are averaged over about 0.1 eV, so beside a steep edge they take in its tail.", "The rest of the states lies in shells that aren't named, such as most elements' outer s, or in no orbital, as between the atoms. Most metals' empty p shells aren't projected on, so their neighbours' counts and shares take in part of that weight.", "The d shell of Y is wide enough to take in part of the neighbours' states, so its weight in the filled states and at the Fermi level can be too high.", "These states are calculated without spin–orbit coupling, which would split Bi 6p and Te 5p."], "values": {"filled_shells": {"Y 4d": {"electrons_per_atom": 2.0, "centre_eV": null, "lower_mark_eV": null, "upper_mark_eV": -0.6}, "Bi 6s": {"electrons_per_atom": 1.8, "centre_eV": -10.82, "lower_mark_eV": -12.9, "upper_mark_eV": -5.9}, "Bi 6p": {"electrons_per_atom": 3.3, "centre_eV": -2.66, "lower_mark_eV": null, "upper_mark_eV": -0.6}, "Te 5s": {"electrons_per_atom": 1.7, "centre_eV": -10.89, "lower_mark_eV": -11.5, "upper_mark_eV": -10.0}, "Te 5p": {"electrons_per_atom": 4.6, "centre_eV": -2.52, "lower_mark_eV": -4.2, "upper_mark_eV": -0.9}}, "states_at_the_fermi_level_per_eV_per_atom": 0.12, "mean_states_per_eV_per_atom_in_ranges_from_the_fermi_level": {"−1.5 to 0 eV": 0.6, "−0.3 to 0 eV": 0.33, "0 to 0.3 eV": 0.048, "0 to 1.5 eV": 0.15}, "shares_at_the_fermi_level_percent": {"Bi 6p": 50, "Y 4d": 23, "Te 5p": 21, "Bi 6s": 3, "the rest": 2}, "states_at_the_fermi_level_per_eV_per_atom_of_its_element": {"Y 4d": 0.083, "Bi 6s": 0.012, "Bi 6p": 0.18, "Te 5s": 0.001, "Te 5p": 0.074}}, "structure": {"origin_choice": 2, "cell": {"a": 4.36, "c": 9.325}, "sites": [["Y", "2c", 0.25, 0.25, 0.2846], ["Bi", "2a", 0.75, 0.25, 0], ["Te", "2c", 0.25, 0.25, 0.6248]], "relaxed_in": "r²SCAN+rVV10", "starting_structure": "a calculated one from the Alexandria database"}, "ground_state": {"method": "r²SCAN+rVV10", "program": "our DFT code", "energy_above_hull_meV_per_atom": 0, "magnetic_order": "none"}, "notes_on_the_results": {"notes": ["Part of Y 4d lies far down, among the s bands, which pull its lower mark down to −8.8 eV, and can pull its centre too, which comes out at −2.58 eV, so neither is given as a value.", "Part of Bi 6p lies far down, among the s bands, which pull its lower mark down to −6.9 eV, so that isn't given as a value.", "Within 1.5 eV of the Fermi level the density of states, per eV and atom and averaged over about 0.1 eV, is highest (0.91) at −1.15 eV. Within 1.5 eV of the Fermi level it is lowest (0.038) at +0.10 eV."]}, "run_times": {"this_property": ["Our DFT code, r²SCAN+rVV10 single point with density of states (6 atoms, 256 k-points, 1,575-point k-mesh for the density of states): 11 s on 16 vCPUs (AMD EPYC)."]}}